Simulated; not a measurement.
{"formula": "SrIrGa", "space_group": "P4/nmm", "property": "a calculation that gave no result", "of": {"calculation": "the Boltzmann equation for a metal", "settings": {"spin-orbit": false, "functional": "r2SCAN"}}, "method": {"name": "An attempt at harmonic phonons and their coupling to the electrons by linear response in r²SCAN, without spin–orbit coupling, and then at the Boltzmann equation", "program": "dft"}, "caution": "The crystal's structure or ground state is in some doubt; see the notes after the results.", "structure": {"origin_choice": 2, "cell": {"a": 4.381, "c": 7.452}, "sites": [["Sr", "2c", 0.25, 0.25, 0.3059], ["Ir", "2a", 0.75, 0.25, 0], ["Ga", "2c", 0.25, 0.25, 0.8329]], "relaxed_in": "r²SCAN", "starting_structure": "a calculated one from the Open Quantum Materials Database"}, "ground_state": {"method": "r²SCAN", "program": "dft", "energy_above_hull_meV_per_atom": 0, "magnetic_order": "none"}, "notes_on_the_results": {"notes": ["No value is given. The calculation couldn't be completed. There were 2 runs, in which the phonons' mesh, the k-points and the Fermi surface's mesh stood for supercells of the following widths. At 12, 35 and 115 Å, the run couldn't be completed. At 13, 39 and 131 Å, the same happened.", "The remaining notes are on the crystal's structure and ground state.", "The ground state's bands, in r²SCAN, touch or overlap only slightly, and that functional can close a real gap.", "Spin–orbit coupling takes the ground state's density of states at the Fermi level from 0.12 to 0.26 per eV per atom."]}, "run_times": {"this_calculation": ["r²SCAN single point, 2 runs (6 atoms): 3 s (64 k-points) and 7 s (640 k-points) on 4 vCPUs (AMD EPYC).", "r²SCAN relaxation (6 atoms, 294 k-points, 2 steps): 6 s on 4 vCPUs (AMD EPYC).", "r²SCAN DFPT electron–phonon coupling with its ground state, Boltzmann resistivity and Eliashberg equations, stopped by an error (6 atoms, 216 k-points, 8-point q-mesh): 8.7 min on 16 vCPUs (AMD EPYC).", "r²SCAN DFPT electron–phonon coupling with its ground state, Boltzmann resistivity and Eliashberg equations, stopped by an error (6 atoms, 486 k-points, 18-point q-mesh): 22 min on 60 vCPUs (Intel Xeon).", "Together these used 24 vCPU-hours."]}}